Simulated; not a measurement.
{"formula": "C4H6N7NaO2", "space_group": "P2_1/c", "property": "spin–orbit splittings at the band edges", "method": {"name": "r²SCAN with spin–orbit coupling", "program": "dft", "known_error": "In our tests on 11 semiconductors with no atom heavier than tellurium, r²SCAN's split-off energies were typically 5% under the measured ones (in Carrier and Wei, arXiv:cond-mat/0403409), while its gaps are usually too narrow, and its spin splittings have had only one test against measurement (Sakano et al., arXiv:1205.3005)."}, "notes": ["The bands, and so the gap, were made self-consistent with spin–orbit coupling, with no atom moved.", "The crystal has an inversion, which with time reversal keeps every level twofold, so no band's spins are split.", "Coordinates of k are in the reciprocal axes of the conventional cell.", "The remaining notes are on the crystal's structure and ground state.", "The gap in r²SCAN+rVV10 is typically 20 to 30% too narrow, by our tests."], "values": {"r²SCAN_gap_without_the_coupling_eV": 4.13, "r²SCAN_gap_with_the_coupling_eV": 4.13, "valence_top_at": "near k = (0, 0.46, 0.04)", "conduction_bottom_at": "Γ", "valence_spin_splitting_meV": 0, "valence_spin_splitting_coefficient_α_eV_Å": 0, "conduction_spin_splitting_meV": 0, "conduction_spin_splitting_coefficient_α_eV_Å": 0}, "structure": {"cell": {"a": 7.972, "b": 6.94, "c": 14.892, "beta": 114.51}, "sites": [["Na", "4e", 0.1019, 0.2459, 0.0211], ["C", "4e", 0.2726, 0.1119, 0.87], ["C", "4e", 0.3309, 0.6735, 0.9516], ["C", "4e", 0.3659, 0.0028, 0.7351], ["C", "4e", 0.4754, 0.7356, 0.5356], ["O", "4e", 0.1113, 0.9475, 0.1077], ["O", "4e", 0.3429, 0.1375, 0.6618], ["N", "4e", 0.074, 0.5557, 0.8543], ["N", "4e", 0.1619, 0.6301, 0.9447], ["N", "4e", 0.1846, 0.5544, 0.8092], ["N", "4e", 0.3512, 0.1991, 0.9567], ["N", "4e", 0.3477, 0.6283, 0.8686], ["N", "4e", 0.3915, 0.0951, 0.8283], ["N", "4e", 0.4458, 0.6742, 0.6121], ["H", "4e", 0.1357, 0.5369, 0.6776], ["H", "4e", 0.1328, 0.0606, 0.8349], ["H", "4e", 0.2283, 0.6045, 0.6104], ["H", "4e", 0.2429, 0.5859, 0.2145], ["H", "4e", 0.4584, 0.1389, 0.6507], ["H", "4e", 0.4874, 0.5866, 0.2509]], "relaxed_in": "r²SCAN+rVV10", "starting_structure": "a measured one from the Crystallography Open Database"}, "ground_state": {"method": "r²SCAN+rVV10", "program": "dft", "energy_above_hull_meV_per_atom": 222, "magnetic_order": "none"}, "notes_on_the_results": {"notes": ["Without the coupling, neither edge is a threefold level that lies clear of the other bands, so no split-off energy is given."]}, "run_times": {"this_property": ["r²SCAN single point, 2 runs (80 atoms): 11 s (18 k-points) and 20 s (60 k-points) on 16 vCPUs (AMD EPYC).", "r²SCAN single point with band energies, 6 runs (80 atoms, 18 k-points): from 12 s (bands at 10 k-points) to 35 s (bands at 67 k-points) on 16 vCPUs (AMD EPYC), summing to 2.2 min.", "r²SCAN+SOC single point with band energies (80 atoms, 18 k-points, with a search for the band edges over many further k-points): 44 s on 16 vCPUs (AMD EPYC).", "Together these used 55 vCPU-minutes."]}}